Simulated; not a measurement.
{"formula": "Ba2NiIrIn4", "space_group": "Amm2", "property": "surface energy and work function", "of": {"face": "(0 1 0)", "termination": "Ba2NiIrIn4, with Ba2NiIrIn4 at 2.23 Å beneath it as cut"}, "method": {"name": "r²SCAN on a slab", "program": "dft", "known_error": "In our r²SCAN tests, work functions were 0.2 eV too low on average and up to 0.7 (37 faces of 16 crystals), and five elements' mean surface energies within 21% of measurement; compounds' are untested."}, "notes": ["The slab has no spin, so any moment that Ni would take up at the face is left out.", "The surface stress is rough: in our test on one face of a metal, it went from 0.8 to 1.9 N/m with the mesh and the thickness.", "The cut breaks 17.1 Ba–In (3.60 to 3.77 Å), 4.3 In–In (3.04 Å), 4.3 Ir–In (2.79 Å), 4.3 Ni–In (2.76 Å), 2.1 Ba–Ir (3.53 Å) and 2.1 Ba–Ni (3.55 Å) bonds per nm², for the two new faces together.", "The slab is bare and stoichiometric. A learned potential (PET-OMat) chose its cut and starting positions, from which r²SCAN relaxed it. A reconstruction may have been missed, and no other thickness was tried.", "The values leave out spin–orbit coupling."], "structure": {"cell": {"a": 7.938, "b": 4.471, "c": 11.756}, "sites": [["Ba", "2a", 0, 0, 0], ["Ba", "2b", 0.5, 0, 0.0937], ["Ni", "2a", 0, 0, 0.2659], ["Ir", "2b", 0.5, 0, 0.826], ["In", "4c", 0.1887, 0, 0.7152], ["In", "4c", 0.3019, 0, 0.3734]], "relaxed_in": "r²SCAN", "starting_structure": "a calculated one from the Open Quantum Materials Database", "slab": {"atoms": 40, "thickness_A": 11.2, "surface_cell": {"a": 7.94, "b": 11.76, "gamma": 90.0}}}, "values": {"surface_energy_J_per_m2": 0.92, "work_function_eV": 3.52, "tensile_surface_stress_averaged_over_directions_N_per_m": 0.6, "outer_atoms_move_out_from_slab_middle_A": {"Ba": 0.03, "Ni": -0.32, "Ir": -0.29, "In": 0.04}}, "ground_state": {"method": "r²SCAN", "program": "dft", "energy_above_hull_meV_per_atom": 52, "magnetic_order": "none"}, "run_times": {"this_property": ["The learned potential PET-OMat, first guess at the structure, which DFT may not use (8 atoms): 10 s on 4 vCPUs (AMD EPYC).", "The learned potential PET-OMat, screening and relaxations of candidate slabs, 3 runs (at most 112 atoms): from 24 s (1 face) to 3.1 min (13 faces) on 16 vCPUs, summing to 4.1 min.", "r²SCAN relaxation in a fixed cell, 5 runs (cell with vacuum): from 57 s (24 atoms, 45 k-points, 6 steps) to 3.1 min (40 atoms, 20 k-points, 7 steps) on 16 vCPUs, summing to 8.8 min.", "r²SCAN single point, 10 runs: from 32 s (8 atoms, 1,092 k-points) to 3.1 min (48 atoms, 49 k-points, cell with vacuum) on 16 vCPUs, summing to 12 min.", "Together these used 6.7 vCPU-hours.", "These runs were for 5 cuts of its faces together."]}}